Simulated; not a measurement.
{"formula": "Mg4IrPdIn2", "space_group": "P-6m2", "property": "optical response and colour of a metal", "method": {"name": "r²SCAN", "program": "dft", "known_error": "In our tests on 21 metals, its reflectance near 633 nm missed the measured one by 4 percentage points in the median, but by 19 to 28 in copper, TiN and AuAl₂, and in an earlier test by 38 in VN."}, "notes": ["The spectrum is that of independent particles, without local fields or spin–orbit coupling. The free electrons' damping isn't calculated, but taken as 0.1 eV. The transitions between bands are smeared by 0.1 eV, and their lifetimes, which would smooth peaks and dips, are left out.", "A reflectance is a flat surface's at normal incidence, and the colour is that of its mirror reflection in daylight. They and ε are means over polarisations. The film is free-standing and has that mean ε, and the sunlight is AM1.5G. The sphere is far smaller than the wavelength, and a value for a range is a mean over photon energy. The dip is the lowest clear local minimum from 390 to 750 nm, and its place is only rough.", "The lowest plasmon is taken as the first energy at which ε₁ rises through zero with an ε₂ under 2, or under 5 if that zero is sharp. The strongest peak of energy loss can lie far higher. Over 8 eV ε₁ often grazes zero, so the plasmon can be many eV wide, and another zero could have counted. Its energy hasn't been tested against measurement."], "values": {"unscreened_plasma_energy_of_free_electrons_eV": 5.62, "least_unscreened_plasma_energy_over_polarisations_eV": 4.31, "polarisation_of_plasmon_and_onset": "across c", "lowest_plasmon_eV": 13.04, "interband_onset_eV": null, "reflectance_percent": {"450 nm": 48, "550 nm": 53, "633 nm": 62, "650 nm": 61}, "permittivity_at_633_nm": {"ε1": -8.0, "ε2": 16}, "dip_in_reflectance": {"wavelength_nm": 720, "reflectance_percent": 56}, "interband_ε2": {"0.5 eV": 53, "0.75 eV": 28, "1 eV": 19, "1.25 eV": 13, "1.5 eV": 12, "2 eV": 14, "3 eV": 10, "5 eV": 5.1}, "plasmonic_quality_−ε1/ε2_at_633_nm": 0.5, "colour_CIELAB": {"L*": 79, "a*": 4, "b*": 6, "C*": 7}, "sunlight_absorbed_by_an_opaque_piece_percent": 37, "daylight_through_a_10_nm_film_percent": 33, "width_of_hyperbolic_range_eV": 0.0, "absorption_of_a_small_sphere_in_water_um2_per_um3": {"400 to 700 nm": 22, "700 to 1350 nm": 6.6}, "mean_interband_ε2_from_800_to_2500_nm": 22}, "structure": {"cell": {"a": 4.628, "c": 8.423}, "sites": [["Mg", "2g", 0, 0, 0.3227], ["Mg", "2h", "1/3", "2/3", 0.1678], ["Ir", "1a", 0, 0, 0], ["Pd", "1d", "1/3", "2/3", 0.5], ["In", "1e", "2/3", "1/3", 0], ["In", "1f", "2/3", "1/3", 0.5]], "relaxed_in": "r²SCAN", "starting_structure": "a calculated one from the Open Quantum Materials Database"}, "ground_state": {"method": "r²SCAN", "program": "dft", "energy_above_hull_meV_per_atom": 3, "magnetic_order": "none"}, "notes_on_the_results": {"notes": ["The free electrons' plasma energy is 5.62 eV (6.2 across c and 4.3 along c). The plasmon is given for light polarised across c, where the crystal conducts best. With the transitions between bands, the lowest plasmon lies at 13.04 eV, where that polarisation's ε₁ rises through zero and ε₂, with the free electrons' part, is 0.55.", "Up to 8 eV, the mean ε₂ of the transitions between bands has a local peak of 19 at 1.8 eV. For light polarised across c, the ε₂ of the transitions between bands is already over 1 at 0.3 eV, the lowest energy that is looked at, so no onset is given. A clear window, in which it stays under 1 just above the plasmon, is looked for only where the plasmon lies under 5 eV.", "The absorption of a small sphere of it in water has no strong, clear peak between 0.5 and 5 eV, but rises to 99 μm² per μm³ by 5 eV. The sphere's plasmon needs ε₁ near −3.5 and a small ε₂.", "From 1.32 eV to 1.77 eV, ε₁ is negative for one polarisation and positive for another, and that is the widest of several such stretches. But to count as hyperbolic it has to be larger in size than ε₂ in both, and no such range is 0.05 eV wide. Within that stretch it comes nearest at 1.52 eV, where ε is −12 + 11i across c and 6.0 + 16i along c."]}, "run_times": {"this_property": ["r²SCAN single point with independent-particle optics (8 atoms, 500 k-points, 56 empty bands, k·p interpolation between the k-points): 20 min on 4 vCPUs (AMD EPYC)."]}}